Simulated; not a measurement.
{"formula": "Ba2Pd2Zn", "space_group": "Immm", "property": "plasma frequency and Fermi velocity", "method": {"name": "r²SCAN", "program": "The DFT code and BoltzTraP2 26.3.1", "known_error": "In our tests on 28 metals, its plasma frequencies missed the measured ones by 13% in the median and were mostly too high, most of all in the magnets Fe and FeSn, at 1.7 and 2.6 times the measured."}, "notes": ["BoltzTraP2 interpolated the bands from 638 irreducible k-points. The sums over the Fermi surface are at 300 K, without spin–orbit coupling. The plasma frequency is Drude's, unscreened. All electrons are taken to have one mean free path λ, which isn't calculated. Correlations that make electrons heavier are left out."], "values": {"plasma_frequency_eV": 3.76, "rms_fermi_velocity_1e5_m_per_s": 4.53, "resistivity_times_mean_free_path_1e-16_ohm_m2": 17.2, "lowest_plasma_frequency_eV": 3.01, "highest_plasma_frequency_eV": 4.57, "resistivity_times_mean_free_path_along_best_axis_1e-16_ohm_m2": 12.9, "resistivity_times_mean_free_path_along_worst_axis_1e-16_ohm_m2": 23.3}, "structure": {"cell": {"a": 4.542, "b": 5.991, "c": 9.802}, "sites": [["Ba", "4i", 0, 0, 0.3101], ["Pd", "4g", 0, 0.2326, 0], ["Zn", "2b", 0, 0.5, 0.5]], "relaxed_in": "r²SCAN", "starting_structure": "a calculated one, made by putting other elements into a structure from the Materials Project or the Crystallography Open Database and relaxing it with the learned potential PET-OMat"}, "ground_state": {"method": "r²SCAN", "program": "dft", "energy_above_hull_meV_per_atom": 41, "magnetic_order": "none"}, "notes_on_the_results": {"notes": ["The plasma frequency is 4.57 eV along a, 3.52 along b and 3.01 along c, with a root mean square of 3.76. On their own k-mesh, these sums have 0.70 states per eV and atom at the Fermi level.", "The resistivity times λ is 12.9 × 10⁻¹⁶ Ω m² along a, 18.7 along b and 23.3 along c, with a harmonic mean of 17.2."]}, "run_times": {"this_property": ["r²SCAN single point with band energies, 2 runs (5 atoms, 320 k-points): 15 s (bands at 102 k-points) and 27 s (bands at 298 k-points) on 4 vCPUs (AMD EPYC).", "r²SCAN single point with band energies, 3 runs (5 atoms, 320 k-points): from 8 s (bands at 320 k-points) to 16 s (bands at 638 k-points) on 16 vCPUs (AMD EPYC), summing to 37 s.", "BoltzTraP2, band interpolation and Boltzmann transport, 3 runs (5 atoms, 4 bands): from 4 s (102 irreducible k-points) to 5 s (638 irreducible k-points) on 4 vCPUs (AMD EPYC), summing to 13 s.", "Together these used 14 vCPU-minutes."]}}